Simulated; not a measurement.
{"formula": "CrON", "space_group": "C2/m", "property": "phonon spectrum", "method": {"name": "harmonic phonons by finite displacements in r²SCAN", "program": "The DFT code for the forces and phonopy 4.13 for the interpolation, with our own scripts for the force constants and sums", "known_error": "In our tests of r²SCAN on magnetic insulators, mostly with a U, the highest optical frequency at Γ, without any longitudinal shift, was typically 1% from the measured one and at worst 35% (17 crystals), and the entropy, which lacks the spins' part, up to 22% too low (4)."}, "notes": ["The force constants are from frozen waves at 12 distinct wavevectors, on a superlattice that is at least 7 Å across.", "Its magnetic state has less symmetry than its space group, as has any distortion that comes with it, which can split modes, and where it makes two kinds of one named point, the softer is listed.", "The LO–TO splitting is from Born charges and ε∞ found by perturbation theory with PBEsol+U, on the crystal as relaxed in PBEsol+U, with a U of 2.8 eV on Cr, so the longitudinal modes and the highest frequency are less sure than the rest.", "On a superlattice under 10 Å across the displacements may be off by 5% or more, since it has few of the long waves on which they rest.", "The sums over the modes are given whether or not the crystal survives to each temperature, and leave out anharmonicity, thermal expansion and the spins' part.", "An instability between the calculated wavevectors could be missed, as could a weak one to a uniform strain.", "The Debye temperature is that of a Debye spectrum with the same mean frequency, and can lie far from the usual one, which rests on the sound waves.", "The dispersion's lines are in the reciprocal axes of the conventional cell, and run from Γ up to the wave that doubles the primitive cell. A point with * is interpolated, which is least sure for the lowest branches, and can make a real mode imaginary. At ζ = 0 the longitudinal modes have their shift for that direction. On a superlattice under 10 Å across, a low mode with * can be off by half or more, as one was in our test of HfVGe. The moments make some equivalent directions unlike. Each line is only one of those, and its indices don't say which.", "Wavevectors q are in the reciprocal axes of the conventional cell.", "The remaining notes are on the crystal's structure and ground state.", "r²SCAN can choose the wrong magnetic order, or give one to a crystal that really has none."], "caution": "The crystal's structure or ground state is in some doubt; see the notes after the results.", "values": {"has_imaginary_modes": false, "highest_frequency_cm-1": 1150, "optical_frequencies_at_gamma_cm-1": [239, 309, 406, 422, 427, 452, 471, 533, 573, 588, 597, 617, 659, 676, 1150], "frequencies_at_zone_boundary_cm-1": {"q = (0, 0, 1/2)": [162, 177, 184, 208, 277, 296, 394, 431, 469, 497, 527, 545, 577, 647, 658, 674, 675, 1149], "q = (1, 0, 0)": [208, 228, 239, 317, 341, 364, 378, 424, 453, 492, 501, 523, 606, 617, 619, 648, 670, 1100], "q = (1/2, 1/2, 1/2)": [226, 261, 268, 310, 318, 339, 398, 425, 462, 480, 553, 557, 579, 593, 639, 661, 664, 1118], "q = (1, 0, 1/2)": [230, 231, 256, 269, 312, 358, 388, 432, 466, 474, 517, 557, 613, 620, 622, 638, 657, 1100], "q = (1/2, 1/2, 0)": [245, 248, 270, 303, 334, 341, 358, 435, 476, 493, 532, 575, 589, 604, 618, 657, 673, 1124]}, "dispersion_cm-1": {"(ζ, 0, 0)": {"ζ = 0": [0, 0, 0, 239, 309, 406, 422, 427, 465, 488, 539, 573, 592, 597, 617, 659, 676, 1150], "ζ = 1/4*": [71, 83, 120, 242, 317, 394, 416, 435, 470, 484, 531, 545, 596, 599, 634, 655, 675, 1143], "ζ = 1/2*": [134, 157, 222, 247, 330, 383, 397, 445, 465, 491, 492, 535, 602, 607, 637, 644, 678, 1127], "ζ = 3/4*": [184, 209, 245, 295, 330, 378, 383, 435, 451, 484, 511, 518, 607, 611, 627, 643, 675, 1109], "ζ = 1": [208, 228, 239, 317, 341, 364, 378, 424, 453, 492, 501, 523, 606, 617, 619, 648, 670, 1100]}, "(0, ζ, 0)": {"ζ = 0": [0, 0, 0, 239, 309, 406, 424, 427, 455, 532, 546, 573, 588, 597, 617, 659, 676, 1150], "ζ = 1/4*": [145, 160, 198, 281, 314, 370, 394, 417, 471, 540, 553, 564, 568, 601, 614, 671, 680, 1141], "ζ = 1/2*": [259, 268, 300, 310, 320, 336, 355, 399, 464, 541, 543, 558, 563, 601, 605, 667, 678, 1122], "ζ = 3/4*": [243, 253, 281, 304, 342, 347, 377, 419, 444, 510, 527, 542, 594, 606, 624, 647, 665, 1107], "ζ = 1": [208, 228, 239, 317, 341, 364, 378, 424, 453, 492, 501, 523, 606, 617, 619, 648, 670, 1100]}, "(0, 0, ζ)": {"ζ = 0": [0, 0, 0, 239, 309, 406, 422, 427, 452, 471, 555, 573, 597, 615, 639, 659, 676, 1150], "ζ = 1/8*": [47, 51, 75, 234, 299, 404, 418, 424, 458, 473, 552, 568, 583, 634, 640, 659, 676, 1150], "ζ = 1/4*": [92, 101, 149, 221, 274, 389, 399, 427, 466, 480, 542, 554, 579, 643, 655, 659, 675, 1150], "ζ = 3/8*": [133, 149, 200, 219, 240, 344, 395, 430, 469, 492, 531, 547, 578, 646, 658, 670, 675, 1149], "ζ = 1/2": [162, 177, 184, 208, 277, 296, 394, 431, 469, 497, 527, 545, 577, 647, 658, 674, 675, 1149]}}, "density_of_states": {"bin_width_cm-1": 100, "percent_of_modes": [0, 4, 17, 17, 16, 18, 22, 0, 0, 0, 0, 6]}, "mean_frequency_cm-1": 486, "mean_frequency_by_element_cm-1": {"Cr": 323, "O": 480, "N": 654}, "debye_temperature_of_the_mean_frequency_K": 932, "widest_gap_cm-1": 415, "branch_groups": [{"branches": 17, "range_cm-1": [0, 685], "kinetic_energy_percent": {"Cr": 35, "O": 35, "N": 29}}, {"branches": 1, "range_cm-1": [1100, 1150], "kinetic_energy_percent": {"N": 100}}], "zero_point_energy_meV_per_atom": 90.4, "vibrational_free_energy_meV_per_atom": {"50 K": 90, "100 K": 90, "200 K": 86, "298 K": 77, "600 K": 18, "1000 K": -112}, "vibrational_entropy_J_per_K_mol_atoms": {"50 K": 0.2, "100 K": 1.3, "200 K": 6.1, "298 K": 11.6, "600 K": 25.2, "1000 K": 37.0}, "isochoric_heat_capacity_J_per_K_mol_atoms": {"50 K": 0.5, "100 K": 3.5, "200 K": 11.1, "298 K": 16.2, "600 K": 22.0, "1000 K": 23.8}, "isochoric_specific_heat_at_298_K_J_per_g_K": 0.593, "mean_on_site_force_constant_N_per_m": {"Cr": 360, "O": 233, "N": 400}, "rms_displacement_along_one_axis_at_298_K_Å": {"Cr": 0.049, "O": 0.062, "N": 0.056}, "rms_displacement_along_one_axis_at_0_K_Å": {"Cr": 0.034, "O": 0.05, "N": 0.047}, "rms_displacement_by_axis_at_298_K_Å": {"Cr": {"a": 0.047, "b": 0.052, "c": 0.047}, "O": {"a": 0.061, "b": 0.067, "c": 0.057}, "N": {"a": 0.051, "b": 0.059, "c": 0.056}}}, "structure": {"cell": {"a": 6.5, "b": 2.97, "c": 5.249, "beta": 83.42}, "sites": [["Cr", "4i", 0.1792, 0, 0.2602], ["O", "4i", 0.1339, 0, 0.6339], ["N", "4i", -0.0942, 0.5, -0.0389]], "relaxed_in": "r²SCAN", "starting_structure": "a calculated one from the Alexandria database"}, "ground_state": {"method": "r²SCAN", "program": "dft", "energy_above_hull_meV_per_atom": 411, "magnetic_order": "antiferromagnetic"}, "notes_on_the_results": {"notes": ["The optical frequencies at Γ are without the shift of the longitudinal modes, which takes none above the highest.", "The zone's boundary is listed only where a wave doubles the cell. The softest mode there has 71% of its kinetic energy on Cr and 21% on N, and moves the atoms mostly along b.", "The forces are those of its calculated antiferromagnetic order at 0 K.", "The remaining notes are on the crystal's structure and ground state.", "Another structure of this formula, one from Alexandria in space group I4/mmm, lies 108 meV per atom below the crystal.", "Without a U, the gap in r²SCAN of a compound with moments on an open d shell can be several times too narrow."]}, "run_times": {"this_property": ["r²SCAN single point, 118 runs (spin-polarised): from 11 s (12 atoms, 576 k-points) to 74 s (24 atoms, 288 k-points) on 16 vCPUs (AMD EPYC), summing to 78 min.", "PBEsol+U single point, 7 runs (12 atoms, spin-polarised): from 7 s (60 k-points, light settings) to 16 s (96 k-points) on 4 vCPUs (AMD EPYC), summing to 84 s.", "PBEsol+U single point, 2 runs (12 atoms, spin-polarised): 11 s (480 k-points) and 14 s (396 k-points) on 16 vCPUs (AMD EPYC).", "PBEsol+U search for the lowest filling of the orbitals, 2 runs (12 atoms, 36 k-points, spin-polarised, light settings): 5 to 23 s each on 4 vCPUs (AMD EPYC).", "PBEsol+U relaxation (12 atoms, 192 k-points, spin-polarised, 7 steps): 15 s on 16 vCPUs (AMD EPYC).", "PBEsol+U single point with band energies, 3 runs (12 atoms, 396 k-points, spin-polarised): from 10 s (bands at 46 k-points) to 31 s (bands at 645 k-points) on 16 vCPUs (AMD EPYC), summing to 53 s.", "PBEsol+U DFPT permittivity and Born charges with their ground state (12 atoms, 396 k-points, 720-point k-mesh for the density and further k-points of its own for the field's response, spin-polarised): 3.6 min on 16 vCPUs (AMD EPYC).", "phonopy, phonon spectrum and thermal properties from given force constants (6 atoms): 3 s on 4 vCPUs (AMD EPYC).", "phonopy, phonon density of states from given force constants (6 atoms): 2 s on 4 vCPUs (AMD EPYC).", "phonopy, phonon dispersion from given force constants (6 atoms): 2 s on 4 vCPUs (AMD EPYC).", "Together these used 22 vCPU-hours."]}}